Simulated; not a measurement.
{"material": "amorphous Ga₉Se₉₁", "family": "selector and phase-change alloys", "design": {"base": "Se", "second": "Ga", "second_percent": 9, "third": null, "third_percent": 0, "fourth": null, "fourth_percent": 0}, "nominal_atomic_percent": {"Ga": 9.0, "Se": 91.0}, "method": "A learned potential (a NEP) made 4 melts of about 101 atoms at 1400 K. The DFT code then cooled them on r²SCAN+rVV10's own forces, from 1200 to 300 K at 14 K/ps under 0.3 GPa, at Γ, with large-core PAW datasets, a cutoff of 300 eV, a smearing of 0.15 eV, steps of 10 fs and a loose convergence of the electrons. It then relaxed the atoms and the volume at 0 K, with its usual datasets. The load was chosen to bring six trial glasses near their measured densities when a learned potential cooled them. So fast a quench leaves more disorder than a real glass has, and the composition may really crystallise or unmix. The DFT code calculated the cells in r²SCAN+rVV10 at Γ, without spin. A cell counts as relaxed if no force is over 0.15 eV/Å. A learned potential proposes how the ions follow a strain or a field, and directions in which it slides are pinned. That can leave one cell's modulus a fifth too high. The moduli are Voigt's averages, an upper bound. Neighbours are counted within 0.4 Å of the sum of their covalent radii but not across four-membered rings, and their means are over the atoms. The mean bond length averages each kind of bond's median. The formation energy is from the elements' crystals, in the same build and at the same cutoff but on their own k-meshes, with no correction. The electrons' responses are plain r²SCAN's. ε∞ and the Born charges are by perturbation theory, on a shifted 2×2×2 mesh. The spectrum is the DFT code's, of independent electrons on a 2×2×2 mesh, with the empty bands raised by HSE06's shift. Tauc's line is fitted where α is 100,000 to 400,000 per cm. The index is at 1550 nm, from that spectrum alone. The index leaves out the defects' absorption, below the Tauc gap or under 0.25 eV in r²SCAN. From that cut up to the foot of the range of Tauc's fit, or to 0.2 eV above the cut if that is higher, ε₂ is capped by a curve of Tauc's form, (1 − cut/E)², which is scaled to meet the spectrum there, so that ε₂ falls to zero with no step. That shape is a choice. The index's standard error holds the cut and the cap still. A nearly gapless cell's index can be a fifth from the others'. The gap between a cell's HSE06 levels is left out where its gap at Γ in r²SCAN+rVV10 is under 0.25 eV, as such a cell may have a lower state with spin. In plain r²SCAN the mean gap of the cells whose HSE06 gaps are given is 0.75 eV at Γ, but 0.68 eV on the spectrum's mesh, so a gap at Γ can overstate a cell's band gap.", "check_against_measurements": "None of these values has been checked against measurements.", "density_g_per_cm3": {"mean": 4.314, "standard_error": 0.016, "cells": 4}, "youngs_modulus_gpa": null, "refractive_index": {"mean": 2.645, "standard_error": 0.009, "cells": 4}, "static_dielectric_constant": {"mean": 9.471, "standard_error": 0.981, "cells": 2}, "tauc_gap_ev": {"mean": 1.432, "standard_error": 0.023, "cells": 4}, "mean_coordination": {"mean": 2.268, "standard_error": 0.009, "cells": 4}, "mean_bond_length_angstrom": {"mean": 2.373, "standard_error": 0.002, "cells": 4}, "formation_energy_ev_per_atom": {"mean": -0.057, "standard_error": 0.007, "cells": 4}, "reuss_lower_bound_on_youngs_modulus_gpa": null, "neighbours": {"Ga": {"Se": {"number": 4.0, "median_distance_angstrom": 2.41}}, "Se": {"Ga": {"number": 0.392, "median_distance_angstrom": 2.41}, "Se": {"number": 1.706, "median_distance_angstrom": 2.357}}}, "spectrum": {"note": "Near and below the gap it includes the defect states that so fast a quench leaves. There one cell's transition can dominate, and so coarse a mesh can exaggerate it.", "photon_energy_ev": [0.4, 0.9, 1.4, 1.9, 2.4, 2.9, 3.4, 3.9, 4.4], "epsilon_2": [0.0, 2.08, 1.013, 1.404, 3.965, 6.028, 7.462, 7.711, 7.433]}, "each_cells_hse06_gap_between_levels_at_gamma_ev": [null, 1.121, 0.439, 1.83], "hse06_shift_of_the_spectrum_ev": 0.519, "each_cells_refractive_index": [2.634, 2.67, 2.636, 2.64], "notes_on_the_results": {"why_null": "Values of youngs_modulus_gpa and reuss_lower_bound_on_youngs_modulus_gpa that aren't known to be sound are left out.", "remarks": ["Cell 1 gave no response to a field. Its gap in r²SCAN is under 0.25 eV, at Γ or on a 2×2×2 mesh, which is too narrow for a response to a field.", "Cell 3 gave no response to a field. Its gap in r²SCAN is under 0.25 eV, at Γ or on a 2×2×2 mesh, which is too narrow for a response to a field.", "HSE06's highest filled and lowest empty levels at Γ may be a defect's.", "HSE06's shift is how much further apart it puts the six levels on each side of the gap, on average, than r²SCAN does.", "Tauc's line is fitted to the cells' mean r²SCAN spectrum of independent electrons, raised by HSE06's shift, where α is 100,000 to 400,000 cm⁻¹.", "The cells that have a spectrum have a mean density of 4.314 g/cm³.", "The index depends on the place and the shape of its cut. With a linear ramp from 0.2 eV below the cut to 0.2 eV above it, in place of the cap, it would be 2.671."]}, "run_times": ["melt and quench on a learned NEP in LAMMPS, and an anneal on PET-MAD-S 1.6, of which only 4 hot melts are used here, 6 runs (97 to 104 atoms): 726 to 1,216 s each on 4 vCPUs (AMD EPYC, Intel Xeon).", "r²SCAN+rVV10 dynamics in the DFT code, for one of a quench's four stages, 16 runs (98 to 104 atoms): 173 to 256 s each on one H200.", "r²SCAN+rVV10 relaxation, 4 runs (98 to 104 atoms): 227 to 440 s each on 8 vCPUs (AMD EPYC).", "r²SCAN optical spectrum and HSE06 levels in the DFT code, 4 runs (98 to 104 atoms): 124 to 220 s each on 16 vCPUs (AMD EPYC).", "r²SCAN+rVV10 elastic constants in the DFT code, with the ions' moves proposed by the learned potential PET-MAD-S 1.6, 4 runs (98 to 104 atoms): 220 to 1,256 s each on 16 vCPUs (AMD EPYC, Intel Xeon).", "r²SCAN response to a field in the DFT code, 2 runs (98 atoms): 938 to 1,296 s each on 16 vCPUs (Intel Xeon).", "r²SCAN+rVV10 force constants in the DFT code, along moves proposed by the learned potential PET-MAD-S 1.6, 2 runs (98 atoms): 165 to 306 s each on 16 vCPUs (AMD EPYC, Intel Xeon)."]}